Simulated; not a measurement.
{"formula": "Ba(O2)2", "space_group": "C2/c", "property": "magnetocrystalline anisotropy and orbital moments", "method": {"name": "r²SCAN with spin–orbit coupling, by second variation with a local stand-in for r²SCAN's exchange–correlation kernel in the spins' response", "program": "dft", "known_error": "On 20 ferromagnetic metals in our tests, given their measured structures and orders, it had the measured easy direction for 15 and the anisotropy constant within a factor of two for 10, but another order can reverse its sign."}, "notes": ["These values belong to the calculated collinear order, which may well not be the real one, and another order would have others.", "The finest k-mesh has 2,304 points, with 88 empty bands and a smearing of 0.1 eV.", "An element's sites are numbered as they come in the structure.", "The remaining notes are on the crystal's structure and ground state.", "r²SCAN can give a metal moments that are too large, or that the real one lacks, and can choose the wrong order."], "caution": "The crystal's structure or ground state is in some doubt; see the notes after the results.", "values": {"anisotropy_constant_MJ_per_m3": null}, "structure": {"cell": {"a": 5.11, "b": 8.391, "c": 6.743, "beta": 91.84}, "sites": [["Ba", "4e", 0, 0.149, 0.25], ["O", "8f", 0.0636, 0.1685, 0.6617], ["O", "8f", 0.0909, 0.4587, 0.042]], "relaxed_in": "r²SCAN", "starting_structure": "a calculated one from the Alexandria database"}, "ground_state": {"method": "r²SCAN", "program": "dft", "energy_above_hull_meV_per_atom": 58, "magnetic_order": "ferromagnetic", "kind_of_order_is_decided_in_this_method": false}, "notes_on_the_results": {"notes": ["None of the figures below is given as a value, since it is an oxide or a halide that comes out as a metal, which is often false and then spoils the anisotropy.", "Spin–orbit coupling is added to the collinear state by second variation. In r²SCAN the spin moments within atomic spheres are O1 0.23, O2 0.42 μB. The net spin moment gives μ₀M = 0.32 T.", "The easiest direction comes out as [0.04 0 1]. Spins along b cost 0.0083 meV per magnetic atom more, and along a, the hardest, 0.0163. The barrier between the first two is K = 0.074 MJ/m³, to within about 0.002 from the k-points and their smearing.", "Orbital moments within atomic spheres, in second variation, with the spins along [0.04 0 1] and then along b, and positive where parallel to the atom's spin: O1 0.004 and 0.001; O2 0.002 and 0.002 μB.", "The remaining notes are on the crystal's structure and ground state.", "The magnetic order is undecided, since the lowest states are too close to rank with confidence.", "The crystal's O₂ or O₃ groups have unpaired electrons, which r²SCAN spreads into a band. The superoxides of K, Rb and Cs are really insulators (Kováčik et al., 2012, arXiv:1206.1423), and this crystal may well be one too."]}, "run_times": {"this_property": ["r²SCAN single point with force-theorem magnetic anisotropy, 2 runs (10 atoms, 288 k-points, spin-polarised): 60 s and 63 s (2,304-point k-mesh for the non-self-consistent bands) on 16 vCPUs (AMD EPYC).", "pymatgen, Ewald sums of magnetic dipoles: 1 s on 4 vCPUs (AMD EPYC).", "Together these used 33 vCPU-minutes."]}}